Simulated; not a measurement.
{"material": "amorphous Si₅₉B₃₂Al₉ oxynitride with 6% N", "family": "silicate glasses and oxynitrides", "design": {"base": "Si", "second": "B", "second_percent": 32, "third": "Al", "third_percent": 9, "fourth": null, "fourth_percent": 0, "nitrogen": 6}, "nominal_atomic_percent": {"Al": 3.28, "B": 11.67, "N": 3.81, "O": 59.73, "Si": 21.51}, "method": "One cell of this glass, which learned potentials quenched from the melt and DFT then relaxed. One cell's values scatter about the glass's. Springs kept the hot anions from pairing. So fast a quench leaves more disorder than a real glass has, and the composition may really crystallise or unmix. VASP then calculated the cells in r²SCAN+rVV10 at one k-point, without spin. A cell counts as relaxed if no force is over 0.15 eV/Å. A learned potential proposes how the ions follow a strain or a field, and directions in which it slides are pinned. That can leave one cell's modulus a fifth too high. The moduli are Voigt's averages, an upper bound. Neighbours are counted within 1.32 times the cation's usual distance to its three nearest anions, and their means are over the cations. The mean bond length averages each kind of bond's median. The formation energy is from the elements' crystals and molecules, whose runs had their own cutoff and k-meshes, with no correction. The electrons' responses are plain r²SCAN's. The spectrum is of independent electrons on a finer mesh, with the empty bands raised by HSE06's shift. Tauc's line is fitted where α is 30,000 to 200,000 per cm, and no gap is given where it ends well below the cells' lowest transitions. The index is at 633 nm, from ε∞ in a finite field, with that spectrum's dispersion.", "check_against_measurements": {"summary": "Against measurements on dense films and bulk glasses of oxides and oxynitrides, this method's mean error, and its root-mean-square error in a change, were: density 1% low and 5% (45 cases); Young's modulus 18% low and 21% (29 cases); index 1% high and 3% (34 cases); dielectric constant κ 3% low and 37% (76 cases); Tauc gap 13% low and 23% (31 cases, and 1 with no value). Over amorphous materials of all sorts, they were 1% high and 2% for 50 bond lengths, and 1% high and 13% for 53 coordination numbers. No formation energy or thermal conductivity was compared.", "properties": {"density": {"bar": "met", "least_change_taken_as_resolved": "12%"}, "Young's modulus": {"bar": "missed, with an error in a change of 21% (23% among films), against a bar of 11% and 64% for predicting no change", "least_change_taken_as_resolved": "26%"}, "refractive index": {"bar": "missed, with an error in a change of 4.1% among films, against a bar of 3.5% and 19% for predicting no change", "least_change_taken_as_resolved": "7%"}, "dielectric constant κ": {"bar": "missed, with an error in a change of 37% (45% among films), against a bar of 15% and 90% for predicting no change", "least_change_taken_as_resolved": "57%"}, "Tauc gap": {"bar": "missed, with an error in a change of 23%, against a bar of 9% and 39% for predicting no change", "least_change_taken_as_resolved": "26%"}, "mean bond length": {"bar": "missed, with an error in a change of 2.7% among films, against a bar of 2% and 22% for predicting no change", "least_change_taken_as_resolved": "4%"}, "mean coordination number": {"bar": "missed, with an error in a change of 13% (15% among films), against a bar of 10% and 69% for predicting no change", "least_change_taken_as_resolved": "17%"}}}, "caution": "Some of these results are doubtful; see the notes after them.", "atoms_in_the_cell": {"Al": 3, "B": 12, "N": 3, "O": 60, "Si": 21}, "density_g_per_cm3": 2.12, "youngs_modulus_gpa": 59.867, "mean_coordination": 3.639, "mean_bond_length_angstrom": 1.564, "formation_energy_ev_per_atom": -2.722, "static_dielectric_constant": 3.95, "refractive_index": 1.487, "tauc_gap_ev": 6.606, "bulk_modulus_gpa": 41.025, "shear_modulus_gpa": 23.818, "electronic_dielectric_constant": 2.184, "hse06_gap_between_levels_at_gamma_ev": 5.981, "failures": [], "structure_from_the_learned_potential": {"cubic_cell_side_angstrom": 11.217, "positions_angstrom": {"Al": [[5.747, 9.392, 9.309], [3.061, 8.804, 0.073], [7.775, 0.611, 8.594]], "B": [[0.567, 8.149, 3.049], [4.719, 4.752, 4.48], [4.258, 7.017, 3.662], [1.496, 0.97, 7.718], [3.098, 5.7, 8.001], [6.012, 3.527, 6.414], [5.075, 6.991, 8.533], [3.396, 9.224, 3.003], [7.785, 5.383, 0.891], [1.89, 2.195, 5.443], [8.874, 10.246, 6.674], [10.679, 0.996, 9.195]], "N": [[0.894, 7.331, 2.135], [4.121, 9.68, 9.987], [4.846, 4.17, 3.16]], "O": [[1.794, 10.137, 10.808], [2.3, 0.061, 8.38], [5.118, 3.66, 9.988], [7.969, 6.552, 0.246], [9.191, 9.724, 7.83], [3.676, 8.212, 3.902], [8.794, 2.727, 2.961], [0.091, 3.823, 6.843], [9.21, 9.834, 5.421], [9.084, 3.415, 8.036], [5.828, 8.071, 8.253], [1.81, 2.934, 0.032], [8.619, 7.905, 9.402], [4.133, 1.497, 3.609], [6.696, 2.426, 5.929], [7.703, 3.686, 10.031], [6.47, 1.663, 8.836], [1.99, 3.551, 5.194], [7.798, 0.74, 4.233], [0.776, 5.242, 0.299], [9.514, 5.553, 9.506], [4.077, 6.598, 7.684], [10.526, 3.34, 10.29], [8.551, 9.62, 0.061], [8.04, 0.258, 6.774], [10.796, 10.356, 1.174], [9.395, 7.305, 4.616], [8.878, 4.562, 1.033], [0.161, 1.143, 8.014], [4.237, 6.034, 4.623], [2.145, 5.479, 7.067], [0.184, 0.824, 10.368], [11.002, 3.252, 1.67], [6.597, 5.007, 1.4], [9.345, 2.316, 5.747], [6.397, 1.938, 2.355], [2.067, 7.445, 10.953], [2.242, 0.977, 1.799], [0.394, 5.792, 5.162], [9.328, 0.931, 9.235], [4.193, 2.569, 1.21], [0.092, 8.939, 3.987], [3.548, 9.136, 1.676], [4.078, 5.223, 0.578], [8.474, 0.386, 1.728], [10.551, 7.319, 11.179], [1.684, 1.332, 4.406], [6.238, 3.991, 7.677], [2.911, 10.36, 3.616], [7.288, 10.264, 9.278], [5.267, 6.327, 9.735], [9.186, 4.968, 5.836], [3.048, 5.061, 9.218], [3.375, 1.039, 10.545], [8.998, 9.267, 2.796], [4.913, 6.782, 2.477], [5.074, 4.122, 5.644], [2.042, 1.698, 6.709], [10.557, 9.704, 9.802], [9.913, 5.07, 3.323]], "Si": [[0.802, 6.836, 0.526], [9.665, 8.85, 4.22], [7.963, 1.497, 5.628], [2.724, 0.707, 3.334], [2.972, 10.9, 9.799], [4.925, 2.529, 2.648], [1.21, 4.696, 6.059], [0.184, 10.513, 10.898], [2.876, 1.884, 0.6], [7.858, 1.436, 2.764], [8.917, 9.475, 9.571], [9.233, 3.982, 9.548], [0.415, 3.692, 0.235], [6.408, 3.235, 9.13], [9.737, 3.642, 6.604], [10.035, 5.82, 4.733], [9.656, 3.888, 2.276], [4.344, 5.061, 10.21], [9.206, 6.833, 10.432], [5.08, 5.3, 1.857], [9.176, 10.168, 1.431]]}}, "structure_relaxed_by_dft": {"cubic_cell_side_angstrom": 11.218, "positions_angstrom": {"Al": [[5.758, 9.396, 9.323], [3.056, 8.813, 0.067], [7.78, 0.615, 8.596]], "B": [[0.582, 8.15, 3.046], [4.715, 4.741, 4.485], [4.259, 7.014, 3.669], [1.496, 0.975, 7.711], [3.106, 5.691, 7.998], [6.01, 3.525, 6.431], [5.086, 6.982, 8.555], [3.394, 9.222, 2.991], [7.767, 5.377, 0.88], [1.876, 2.189, 5.423], [8.888, 10.25, 6.674], [10.681, 1.011, 9.2]], "N": [[0.923, 7.306, 2.157], [4.123, 9.681, 9.984], [4.85, 4.16, 3.163]], "O": [[1.803, 10.147, 10.807], [2.304, 0.073, 8.378], [5.11, 3.655, 10.016], [7.964, 6.557, 0.251], [9.201, 9.725, 7.829], [3.679, 8.216, 3.901], [8.775, 2.742, 2.972], [0.103, 3.826, 6.833], [9.234, 9.843, 5.419], [9.089, 3.428, 8.032], [5.851, 8.06, 8.292], [1.814, 2.949, 0.025], [8.633, 7.913, 9.409], [4.106, 1.492, 3.607], [6.728, 2.441, 5.951], [7.702, 3.687, 10.033], [6.47, 1.658, 8.85], [1.988, 3.547, 5.168], [7.802, 0.741, 4.24], [0.754, 5.249, 0.3], [9.515, 5.555, 9.525], [4.093, 6.589, 7.694], [10.528, 3.335, 10.283], [8.555, 9.64, 0.057], [8.054, 0.264, 6.777], [10.81, 10.354, 1.177], [9.412, 7.311, 4.606], [8.862, 4.557, 1.037], [0.162, 1.155, 8.019], [4.229, 6.026, 4.627], [2.168, 5.458, 7.053], [0.186, 0.837, 10.377], [10.992, 3.242, 1.663], [6.563, 4.993, 1.349], [9.369, 2.311, 5.744], [6.387, 1.912, 2.364], [2.057, 7.455, 10.954], [2.227, 0.981, 1.781], [0.398, 5.795, 5.157], [9.327, 0.942, 9.239], [4.191, 2.566, 1.213], [0.103, 8.951, 3.978], [3.564, 9.134, 1.664], [4.036, 5.217, 0.596], [8.497, 0.402, 1.73], [10.545, 7.333, 11.208], [1.648, 1.326, 4.385], [6.215, 3.987, 7.7], [2.876, 10.355, 3.591], [7.294, 10.265, 9.274], [5.251, 6.32, 9.767], [9.193, 4.964, 5.825], [3.041, 5.054, 9.22], [3.375, 1.044, 10.539], [9.008, 9.276, 2.794], [4.922, 6.77, 2.488], [5.073, 4.107, 5.647], [2.033, 1.691, 6.687], [10.571, 9.718, 9.801], [9.919, 5.071, 3.316]], "Si": [[0.8, 6.842, 0.541], [9.679, 8.861, 4.215], [7.979, 1.5, 5.632], [2.695, 0.705, 3.32], [2.98, 10.904, 9.791], [4.92, 2.518, 2.653], [1.222, 4.697, 6.043], [0.196, 10.525, 10.901], [2.873, 1.891, 0.59], [7.859, 1.436, 2.769], [8.931, 9.485, 9.568], [9.233, 3.984, 9.549], [0.412, 3.696, 0.231], [6.395, 3.23, 9.15], [9.749, 3.642, 6.6], [10.042, 5.821, 4.726], [9.649, 3.887, 2.274], [4.323, 5.052, 10.231], [9.21, 6.843, 10.445], [5.065, 5.289, 1.856], [9.187, 10.179, 1.429]]}}, "notes_on_the_results": {"known_limit": "Over the 6 cells of amorphous Si₅₉B₃₂Al₉ oxynitride with 6% N, 7 of the 69 B atoms have only two neighbours. The learned potential's fast quench often leaves such atoms, so boron's coordination here, and the properties that depend on it, needn't be a real glass's."}, "run_times": ["melt and quench on the learned potential PET-MAD-S 1.6 (with VASP's single points, to correct its pressure), 6 runs (96 to 101 atoms): 6,522 to 7,280 s each on 4 vCPUs (AMD EPYC).", "r²SCAN+rVV10 relaxation in VASP, 6 runs (96 to 101 atoms): 313 to 980 s each on 16 vCPUs (AMD EPYC, Intel Xeon).", "r²SCAN response to a field in VASP, 4 runs (96 to 101 atoms): 774 to 1,510 s each on 16 vCPUs (AMD EPYC, Intel Xeon).", "r²SCAN response to a field in VASP (again, by damped steps, as the Born charges had missed their sum rule), 2 runs (96 to 99 atoms): 952 to 3,170 s each on 16 vCPUs (AMD EPYC, Intel Xeon).", "r²SCAN+rVV10 force constants in VASP, 4 runs (96 to 101 atoms): 560 to 815 s each on 16 vCPUs (AMD EPYC).", "r²SCAN+rVV10 elastic constants in VASP, 6 runs (96 to 101 atoms): 659 to 954 s each on 16 vCPUs (AMD EPYC, Intel Xeon).", "HSE06 levels in VASP, 4 runs (96 to 101 atoms): 88 to 430 s each on 16 vCPUs (AMD EPYC, Intel Xeon).", "r²SCAN optical spectrum in VASP, 4 runs (96 to 101 atoms): 338 to 856 s each on 16 vCPUs (AMD EPYC, Intel Xeon)."]}